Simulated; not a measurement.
{"step": "AlH* → Al* + H*", "face": "Al₃Sc(111)", "about": "Part of a network of reactions for the thermal atomic layer deposition of Al3Sc on itself. The slab was cut from the crystal at rev-vdW-DF2's lattice (a = 4.094 Å), and is 7.3 Å thick, with its lowest 50% of atoms held and Al and Sc outermost. In rev-vdW-DF2 it had the lowest surface energy of 9 endings of 5 low-index faces that aren't polar, each in its smallest cell, at chemical potentials midway between those of the film's equilibria with its two neighbouring solids. In rev-vdW-DF2's tests of this slab with Cl, CO and an adatom, a finer k-mesh than the energies' moved an energy of adsorption by up to 0.03 eV (2.3%), a wider cell (where the site was the same) by 0.04 eV (2.8%), and more held layers by 0.11 eV (7.6%), where the percentages are of those energies' mean size.", "method": "Plane-wave PAW DFT in our DFT code. rev-vdW-DF2 made the structures and vibrations, from starts that learned potentials proposed, and r²SCAN+rVV10, optB88-vdW and RPBE are single points on those structures. optB88-vdW is close kin to rev-vdW-DF2, so their agreement shows little, and RPBE has no dispersion, so it binds large fragments too weakly. A star marks what is adsorbed. Each fragment is alone in its cell on a clean face, where a film that grows is crowded and rough. Energies are electronic, with no zero-point energy unless they say so. The slab is Al48Sc16, with its lowest 32 atoms held, in a cell of 1.16 nm² by 22.5 Å, with a dipole correction. Its k-mesh is 2×2 shifted for structures and 3×3 shifted for energies, which are extrapolated from a Gaussian smearing of 0.2 eV. Each energy had a search for lower electronic states. rev-vdW-DF2's also tested for a magnet, and the other methods have spin only where it found one. Wavenumbers are with the slab held still, so by the reduced mass the stretch of a bond to one of its atoms is too low, by up to about half where that atom is much the lighter. Reactants and products are each at their lowest found, and apart, from runs that aren't among those timed here. Atoms count as bonded within 1.22 times the sum of their covalent radii plus 0.1 Å, and hollows of different stacking aren't told apart.", "search": "The learned potential PET-MAD began 18 scans and 40 guesses with the bonds half made, and refined the lowest, which it also tried at 24 other places. Another learned potential climbed from 32 copies of the lowest tops. DFT tried 2 of the lowest paths, and a lower one may exist. Moves between sites and conformers are taken to be faster than the step. One calculator jumped between all these structures, which is the likely cause of any warning on its trajectory's energy.", "known_errors": ["Against 15 barriers of small molecules on Ru, Rh, Ir and NiAl, derived from measurements (three are those of functionals that match molecular beams, one of them RPBE), the mean absolute error was 0.41 eV (46% of the mean size) in rev-vdW-DF2, 0.50 (55%) in r²SCAN+rVV10, 0.35 (39%) in optB88-vdW and 0.16 (18%) in RPBE. On average rev-vdW-DF2 put the 7 from the gas 0.56 eV (77%) too low, the 5 splittings on the surface 0.29 eV (31%) too low and the 3 recombinations 0.28 eV (22%) too high. In rev-vdW-DF2, 29 differences between them of over 0.2 eV (0.87 on average) were 58% off, and 86% had the right sign. So rev-vdW-DF2 missed our pass mark (0.2 eV and 25%, with differences under 50% off and 85% right in sign). RPBE met it. Trends between faces are barely tested. No measured case had a halogen, a precursor or a large ligand, or was on Mo or a silicide.", "In all 26 whole reactions that were checked against tabulated enthalpies (of metal halides, carbonyls and RuO₄), all four methods put the way from the gaseous precursor to the film too far uphill, by a mean 1.6 to 1.9 eV a molecule (47% to 57% of the mean size). Their spread doesn't show this error, and how it's shared among the steps is unknown.", "A random 162 steps were searched again on PET-MAD alone, about three times as hard and from another seed. In rev-vdW-DF2 its top was over 0.1 eV lower (about 14% of a typical barrier) in 24, and that much higher in 11. Only 10 of the lower ones were converged saddles that lead to the products, and those were at most 0.5 eV lower.", "As a test of the program alone, VASP made r²SCAN+rVV10 single points on the same structures for 1099 steps of smaller fragments without spin. Its barriers differed from our DFT code's by a mean 0.004 eV (0.6% of their mean size), and by at most 0.03."], "outcome": "The top is a saddle that was converged on DFT's forces, with a negative curvature along its mode. DFT relaxations from its two sides gave the structures before and after it. Those could stop at 0.05 eV/Å, so either may be a shelf and no true minimum.", "top_above_the_reactants_eV": {"rev-vdW-DF2": 0.33, "r²SCAN+rVV10": 0.41, "optB88-vdW": 0.36, "RPBE": 0.42, "range": "0.09 eV, 24% of their mean size (0.08 eV without RPBE)"}, "reaction_energy_eV": {"rev-vdW-DF2": -0.26, "r²SCAN+rVV10": -0.28, "optB88-vdW": -0.23, "RPBE": -0.19, "range": "0.09 eV, 38% of their mean size (0.05 eV without RPBE)", "signs": "agree"}, "rates": {"about": "By transition-state theory, at kT/h over the highest in free energy of the top and the two sides, with no tunnelling, diffusion or count of equivalent paths. Where two fragments meet, a constant is per site, and is to be multiplied by both coverages. The adsorbate's atoms vibrate harmonically on a rigid slab, with imaginary modes and those under 50 cm⁻¹ raised to that, which understates the entropy of what is loosely bound.", "°C": [200, 300, 400], "forward": {"rev-vdW-DF2_zero_point_change_to_the_top_eV": -0.04, "rev-vdW-DF2_prefactor_over_the_top_at_300_°C_per_s": "7.7e+12", "log10_rate_constant_per_s": {"rev-vdW-DF2": [9.8, 10.3, 10.7], "r²SCAN+rVV10": [8.9, 9.6, 10.1], "optB88-vdW": [9.4, 10.0, 10.5], "RPBE": [8.9, 9.6, 10.1], "range": [0.9, 0.7, 0.6], "range_without_RPBE": [0.9, 0.7, 0.6]}}, "backward": {"rev-vdW-DF2_zero_point_change_to_the_top_eV": -0.04, "rev-vdW-DF2_prefactor_over_the_top_at_300_°C_per_s": "1.4e+13", "log10_rate_constant_per_s": {"rev-vdW-DF2": [7.2, 8.3, 9.1], "r²SCAN+rVV10": [6.1, 7.4, 8.3], "optB88-vdW": [7.1, 8.2, 9.0], "RPBE": [7.0, 8.1, 8.9], "range": [1.1, 0.9, 0.8], "range_without_RPBE": [1.1, 0.9, 0.8]}}}, "in_rev-vdW-DF2": {"apart": {"AlH*": "Al to 3 Al", "Al*": "Al to 3 Al", "H*": "H to 2 Al and 1 Sc"}, "along_the_path": {"before": {"eV_against_the_top_on_the_structures_mesh": -0.02, "parting_Al1–H2_Å": 1.92, "bonded": "Al to 3 Al; H to 1 Al and 1 Sc"}, "top": {"eV_against_the_top_on_the_structures_mesh": 0.0, "parting_Al1–H2_Å": 2.21, "bonded": "Al to 3 Al; H to 1 Al and 1 Sc"}, "after": {"eV_against_the_top_on_the_structures_mesh": -0.54, "parting_Al1–H2_Å": 4.63, "bonded": "Al to 3 Al; H to 2 Al and 1 Sc"}}, "at_the_top": {"bonds_to_the_slab_Å": {"Al1–Al(s)": [2.64, 2.67, 2.71], "H2–Al(s)": [1.76], "H2–Sc(s)": [2.08]}, "bader_charge_e": -0.62, "bader_charges_e": {"Al1": 0.19, "H2": -0.82}, "work_function_eV": {"clean": 4.43, "with_it": 4.35}, "d_band_centre_of_the_bonded_atoms_when_clean_eV": 1.95, "largest_move_of_a_slab_atom_Å": 0.32, "wavenumbers_cm-1": "389i 142 159 191 871 1172", "structure_Å": "Al1 0.00 0.00 1.72; H2 -2.11 0.00 1.08; Al(s) 0.10 -1.89 -0.12; Al(s) -1.57 1.07 -0.21; Al(s) 1.67 0.99 -0.11; Sc(s) -2.78 -1.56 -0.12"}}, "run_times": ["a search for a fragment's poses with the learned potential PET-MAD (66 atoms): 116 s on 16 vCPUs (AMD EPYC).", "a search for a step's saddles with the learned potential PET-MAD (66 atoms): 907 s on 16 vCPUs (AMD EPYC).", "rev-vdW-DF2 search for a saddle and its ends in our DFT code, with the learned potential PET-MAD choosing the steps (66 atoms): 1,022 s on 16 vCPUs (AMD EPYC).", "rev-vdW-DF2 relaxation of a slab in our DFT code (64 atoms): 17 s on 16 vCPUs (AMD EPYC).", "rev-vdW-DF2 single point on a slab in our DFT code, with a search for lower electronic states, 3 runs (64 to 66 atoms): 12 to 239 s each on 16 vCPUs (AMD EPYC).", "r²SCAN+rVV10 single point on a slab in our DFT code, with a search for lower electronic states, 2 runs (64 to 66 atoms): 69 to 83 s each on 16 vCPUs (AMD EPYC).", "optB88-vdW single point on a slab in our DFT code, with a search for lower electronic states, 2 runs (64 to 66 atoms): 29 to 32 s each on 16 vCPUs (AMD EPYC).", "RPBE single point on a slab in our DFT code, with a search for lower electronic states, 2 runs (64 to 66 atoms): 25 to 28 s each on 16 vCPUs (AMD EPYC).", "searches for saddles and their ends with a learned potential, and not DFT (66 atoms): 14 s on one shared H100.", "rev-vdW-DF2 force constants of an adsorbate by finite differences in our DFT code (66 atoms): 118 s on 16 vCPUs (AMD EPYC)."]}